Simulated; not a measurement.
{"formula": "AgZn2AlS4", "space_group": "I-42m", "property": "shifts of the vibrations at Γ with pressure", "method": {"name": "harmonic modes at Γ, from force constants by perturbation theory in r²SCAN, in cells with 2% less and more volume, with the shape and atoms relaxed", "program": "The DFT code, with our own scripts for the modes and their slopes", "known_error": "In our tests on 14 insulators without moments, half of 62 measured slopes, all under 10 cm⁻¹ per GPa, were met within 0.4, and nine in ten within 1.1."}, "notes": ["A Grüneisen parameter is −d ln ν/d ln V, and a slope is that times the frequency over the bulk modulus, both at zero pressure and 0 K.", "In our tests, two codes' Grüneisen parameters differed by up to 0.15 for lines above 170 cm⁻¹, and mostly by up to 0.4 for those from 90 to 150, and none under 90 was compared. For a line near 90 cm⁻¹ that pressure softens fast, they were −5.9 and −4.4.", "Polar modes are taken at their transverse frequencies.", "The remaining notes are on the crystal's structure and ground state.", "r²SCAN puts Cu's and Ag's filled d levels too high, so such a compound's gap is typically 0.6 to 1.1 eV too narrow, and can close."], "structure": {"cell": {"a": 5.538, "c": 10.63}, "sites": [["Ag", "2a", 0, 0, 0], ["Zn", "4d", 0, 0.5, 0.25], ["Al", "2b", 0, 0, 0.5], ["S", "8i", 0.2292, 0.2292, 0.3711]], "relaxed_in": "r²SCAN", "starting_structure": "a calculated one from the Alexandria database"}, "values": {"highest_mode_slope_cm-1_per_GPa": 8.1, "highest_mode_gruneisen_parameter": 1.37, "least_gruneisen_parameter_of_modes_from_50_cm-1": -1.4, "modes": [{"frequency_cm-1": 58, "symmetry": "E", "allowed_in": "Raman and infrared", "gruneisen_parameter": -1.4, "slope_cm-1_per_GPa": -1.1, "kinetic_energy_and_motion": "Ag 54%, Zn 31%, S 15%"}, {"frequency_cm-1": 77, "symmetry": "B2", "allowed_in": "Raman and infrared", "gruneisen_parameter": 1.2, "slope_cm-1_per_GPa": 1.2, "kinetic_energy_and_motion": "Ag 67%"}, {"frequency_cm-1": 95, "symmetry": "B1", "allowed_in": "Raman", "gruneisen_parameter": 0.1, "slope_cm-1_per_GPa": 0.1, "kinetic_energy_and_motion": "Zn 90%"}, {"frequency_cm-1": 133, "symmetry": "E", "allowed_in": "Raman and infrared", "gruneisen_parameter": 0.3, "slope_cm-1_per_GPa": 0.5, "kinetic_energy_and_motion": "Zn 70%, S 17%"}, {"frequency_cm-1": 182, "symmetry": "E", "allowed_in": "Raman and infrared", "gruneisen_parameter": 1.58, "slope_cm-1_per_GPa": 3.8, "kinetic_energy_and_motion": "S 38%, Zn 32%, Ag 16%"}, {"frequency_cm-1": 231, "symmetry": "B2", "allowed_in": "Raman and infrared", "gruneisen_parameter": 1.38, "slope_cm-1_per_GPa": 4.2, "kinetic_energy_and_motion": "Zn 54%, S 37%; stretches Zn–S"}, {"frequency_cm-1": 257, "symmetry": "B2", "allowed_in": "Raman and infrared", "gruneisen_parameter": 0.95, "slope_cm-1_per_GPa": 3.2, "kinetic_energy_and_motion": "S 77%, Al 17%"}, {"frequency_cm-1": 270, "symmetry": "E", "allowed_in": "Raman and infrared", "gruneisen_parameter": 1.75, "slope_cm-1_per_GPa": 6.3, "kinetic_energy_and_motion": "S 77%, Zn 17%; stretches Zn–S"}, {"frequency_cm-1": 277, "symmetry": "A1", "allowed_in": "Raman", "gruneisen_parameter": 1.38, "slope_cm-1_per_GPa": 5.1, "kinetic_energy_and_motion": "S 100%"}, {"frequency_cm-1": 290, "symmetry": "A2", "allowed_in": "neither Raman nor infrared", "gruneisen_parameter": 1.47, "slope_cm-1_per_GPa": 5.6, "kinetic_energy_and_motion": "S 100%; stretches Zn–S"}, {"frequency_cm-1": 295, "symmetry": "E", "allowed_in": "Raman and infrared", "gruneisen_parameter": 1.57, "slope_cm-1_per_GPa": 6.2, "kinetic_energy_and_motion": "S 77%, Zn 17%; stretches Zn–S"}, {"frequency_cm-1": 313, "symmetry": "B1", "allowed_in": "Raman", "gruneisen_parameter": 1.67, "slope_cm-1_per_GPa": 6.9, "kinetic_energy_and_motion": "S 90%; stretches Zn–S"}, {"frequency_cm-1": 358, "symmetry": "A1", "allowed_in": "Raman", "gruneisen_parameter": 1.1, "slope_cm-1_per_GPa": 5.2, "kinetic_energy_and_motion": "S 100%"}, {"frequency_cm-1": 431, "symmetry": "E", "allowed_in": "Raman and infrared", "gruneisen_parameter": 1.33, "slope_cm-1_per_GPa": 7.6, "kinetic_energy_and_motion": "Al 57%, S 43%; stretches Al–S"}, {"frequency_cm-1": 447, "symmetry": "B2", "allowed_in": "Raman and infrared", "gruneisen_parameter": 1.37, "slope_cm-1_per_GPa": 8.1, "kinetic_energy_and_motion": "Al 59%, S 41%; stretches Al–S"}], "bulk_modulus_GPa": 76, "percent_change_of_axes_for_1_percent_of_volume": {"a": 0.33, "c": 0.33}}, "ground_state": {"method": "r²SCAN", "program": "dft", "energy_above_hull_meV_per_atom": 13, "magnetic_order": "none"}, "notes_on_the_results": {"notes": ["A separate calculation of its harmonic spectrum, by frozen waves, found no imaginary mode at its own wavevectors."]}, "run_times": {"this_property": ["r²SCAN relaxation in a fixed cell, 5 runs (8 atoms, 245 k-points): from 10 s (1 step) to 18 s (3 steps) on 4 vCPUs (AMD EPYC), summing to 68 s.", "r²SCAN DFPT Γ-point phonons with their ground state, 3 runs (8 atoms, 5×5×5 k-mesh): 14 to 21 s each on 16 vCPUs (AMD EPYC), summing to 51 s.", "Together these used 18 vCPU-minutes."]}}